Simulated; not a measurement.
{"formula": "BaTm2ZnO5", "space_group": "Pnma", "property": "the electronic and static permittivities, Born charges and optical vibrations at Γ", "method": {"name": "the dielectric response, starting from the crystal as relaxed in PBE+D3", "program": "our DFT code", "run_in": "PBE+D3", "as_run": ["Our DFT code calculated the response to a field and the vibrations at Γ by perturbation theory in PBE+D3, for the relaxed crystal."], "by_quantity": ["birefringence: PBE+D3, of the electrons alone, at long wavelengths; in size", "refractive index: PBE+D3, of the electrons alone, at long wavelengths"], "in_general": "Perturbation theory gives the electronic permittivity and, except in most magnets, the Born charges. Where it can't take the ground state's functional, another stands in. Harmonic vibrations give the ions' part. Against measurements, r²SCAN's electronic permittivity was typically 5% off (HSE06's 2%), at worst 31% high or 66% low, and the top frequency 3%. Across 120 crystals, r²SCAN's static permittivity was typically 4% off below 20, and 21% above. Our DFT code gives the electrons' response and force constants. A repeat uses VASP. Our own scripts take slopes where runs give only forces or Berry phases, impose symmetry and sum rules, find the modes, and apply Gonze and Lee's formulas.", "caveats": ["Our PAW files hold the 4f electrons of Tm in the core, as those of a trivalent ion, so its 4f moments and levels are left out unless a method treats that shell by name."]}, "notes": ["Our DFT code calculated the response to a field and the vibrations at Γ by perturbation theory in PBE+D3, for the relaxed crystal."], "structure": {"cell": {"a": 12.186, "b": 5.65, "c": 6.987}, "sites": [["Ba", "4c", 0.1009, 0.25, 0.0786], ["Tm", "4c", 0.2079, 0.25, 0.6208], ["Tm", "4c", 0.4257, 0.25, 0.9011], ["Zn", "4c", 0.3493, 0.25, 0.3087], ["O", "4c", 0.3992, 0.25, 0.5786], ["O", "8d", 0.0654, 0.4999, 0.6636], ["O", "8d", 0.2242, 0.5009, 0.3616]], "relaxed_in": "PBE+D3", "starting_structure": "a measured one from the Crystallography Open Database"}, "values": {"electronic_permittivity": 4.51, "static_permittivity": 19.9, "refractive_index": 2.123, "birefringence": 0.021, "lowest_optical_vibration_at_Γ_in_cm⁻¹": 52, "highest_vibration_at_Γ_without_the_longitudinal_shift_in_cm⁻¹": 605, "highest_vibration_at_Γ_with_the_longitudinal_shift_in_cm⁻¹": 605}, "notes_on_the_results": {"notes": ["Electronic permittivity ε∞, with the ions held: 4.55 along a, 4.52 along b and 4.46 along c, with a mean of 4.51. Well below the gap and above the vibrations, the mean gives a refractive index of 2.123, and the birefringence is 0.021.", "Born charges in e, as means over directions, with their range over an element's sites: Ba +2.82, Tm +3.66 to +3.80, Zn +2.06, O −2.50 to −2.43.", "Static permittivity, with the ions free and the cell held: 18.8 along a, 21.6 along b and 19.4 along c, with a mean of 19.9. Of the 15.4 that the ions add to the mean, 2.02 comes from the vibration at 267 cm⁻¹ (kinetic energy 78% O and 13% Tm), 1.94 from that at 213 cm⁻¹ (86% O and 14% Zn) and 1.67 from that at 286 cm⁻¹ (78% O and 18% Zn). The lowest vibration that adds 0.1 or more is at 72 cm⁻¹ (67% Ba and 28% Tm), and adds 0.17. The polar vibrations' mean frequency, weighted by what each adds and taken over inverse squares, is 166 cm⁻¹.", "Optical vibrations at Γ, without the longitudinal shift, run from 52 to 605 cm⁻¹, and number 105. The lowest one's kinetic energy is 54% Tm, 20% Ba and 17% O, and the highest one's 99% O. With the field that a long polar wave brings, the polar vibrations reach 603 cm⁻¹ at most, so the highest frequency is still the 605 of one that isn't polar."]}, "run_times": {"this_calculation": ["Our DFT code, PBE+D3 DFPT Γ-point phonons, permittivity and Born charges with their ground state (36 atoms, 24 k-points, 192-point k-mesh for the field's response in a reduced basis): 22 min on 16 vCPUs (Intel Xeon)."]}}